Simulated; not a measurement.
{"formula": "In3SeF7", "space_group": "P3m1", "property": "large polarons", "method": {"name": "r²SCAN+rVV10, by Fröhlich's model and Feynman's solution of it, from the band masses, the Born charges and the vibrations at Γ, with the response to a field in r²SCAN", "program": "dft", "known_error": "In our tests on six simple semiconductors and halides, the electrons' coupling lay within 20% of the value that follows from measurements in five (listed by Devreese, arXiv:cond-mat/0004497) and was half of it in CuCl (whose measured phonon we took from memory), and holes, edges of d or f bands and compounds of Pb, Bi or Po weren't tested."}, "notes": ["Spin–orbit coupling is left out. Where an edge is made of the levels of In or Se, other than s levels, it can change that carrier's mass severalfold, and the other values change with the mass.", "Masses are in electron masses, at the polar phonons' energy from each band edge, and α is the Fröhlich coupling. The model leaves out short-range forces, which can trap a carrier whatever its α.", "The remaining notes are on the crystal's structure and ground state.", "The gap of a halide in r²SCAN+rVV10 is typically 25 to 35% too narrow, by our tests."], "caution": "Some of these results are doubtful; see the notes after them.", "structure": {"cell": {"a": 6.814, "c": 5.673}, "sites": [["In", "3d", 0.1623, 0.8377, 0], ["Se", "1a", 0, 0, 0.3099], ["F", "1b", "1/3", "2/3", 0.8115], ["F", "3d", 0.4823, 0.5177, 0.1498], ["F", "3d", 0.8566, 0.1434, 0.8036]], "relaxed_in": "r²SCAN+rVV10", "starting_structure": "a calculated one from the Alexandria database"}, "values": {"electron_frohlich_coupling": 3.14, "electron_polaron_binding_meV": 119, "electron_polaron_mass_m_e": 1.1, "hole_frohlich_coupling": null, "hole_polaron_binding_meV": null, "hole_polaron_mass_m_e": null, "mean_longitudinal_polar_phonon_meV": 36}, "ground_state": {"method": "r²SCAN+rVV10", "program": "dft", "energy_above_hull_meV_per_atom": 141, "magnetic_order": "none"}, "notes_on_the_results": {"notes": ["ε∞ is 2.39 and ε₀ is 4.90, and 1/ε∞ − 1/ε₀, as a mean over directions, is 0.210. The longitudinal polar modes that screen most lie between 16 and 64 meV. One mean stands for them only roughly.", "Electrons, at Γ: the conductivity mass is 0.55, and α uses ⟨√m⟩² = 0.55. Summed over the polar modes, α is 3.14, and with a mean phonon of 36 meV the length √(ħ/2mω) is 13.8 Å. The polaron is bound by 119 meV, and its mass is 1.1.", "Holes, at A: the conductivity mass is 3.3, and α uses ⟨√m⟩² = 3.3, over 2 bands. Summed over the polar modes, α is 7.59, and with a mean phonon of 36 meV the length √(ħ/2mω) is 5.7 Å. The polaron is bound by 328 meV, and its mass is 120. The bands' mixing, which is left out, would make the polaron heavier. By direction and band, the masses run from about 1.3 to 7.9 or more, so one mass stands for them only roughly. The polaron's binding and mass are unsure, since so strongly coupled a carrier may well trap itself and hop, which a large polaron's model doesn't describe. None of these numbers for the holes counts as a value, since in r²SCAN+rVV10 another valley at K, or a flat stretch of the band, lies within 0.05 eV of their edge, and the model leaves that out.", "The stiffness against its softest strain is too small, or too uncertain, to tell whether the structure is mechanically stable."]}, "run_times": {"this_property": ["r²SCAN+rVV10 finite-difference Γ-point phonons with their ground state (11 atoms, 48 k-points): 46 s on 16 vCPUs (Intel Xeon).", "r²SCAN DFPT permittivity and Born charges with their ground state (11 atoms, 48 k-points, further k-points of its own for the field's response): 11 s on 16 vCPUs (AMD EPYC).", "r²SCAN+rVV10 single point with band energies, 2 runs (11 atoms, 48 k-points, bands at 56 k-points): 9 to 12 s each on 16 vCPUs (Intel Xeon).", "r²SCAN+rVV10 single point with band energies, 3 runs (11 atoms, 48 k-points, bands at 11 k-points): 11 to 20 s each on 4 vCPUs (Intel Xeon), summing to 42 s.", "Together these used 24 vCPU-minutes."]}}